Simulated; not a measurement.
{"formula": "MgCdSe2", "space_group": "Cm", "property": "electronic permittivity and Born charges", "method": {"name": "HSE06 perturbation theory, with the ions held, on the structure from r²SCAN+rVV10", "program": "dft", "known_error": "In our tests of HSE06 on 19 crystals without moments, the electronic permittivity was typically 2% from the measured one, and at worst 35% too low."}, "notes": ["The indices and the reflectance, at normal incidence, hold well below the gap and above the vibrations, and the polarisability is by Clausius and Mossotti's relation. A single permittivity is a mean over directions, and the single index and the reflectance follow from the mean electronic permittivity. The principal indices are listed lowest first, and the birefringence is their spread.", "Tensors have x along a and y in the plane of a and b, and a Born tensor is that of the atom at its site's listed position, with a row for each direction of the field. An element's sites are numbered in the structure's order.", "The structure's stability wasn't tested in HSE06.", "The remaining notes are on the crystal's structure and ground state.", "The gap in r²SCAN+rVV10 is typically 20 to 30% too narrow, by our tests."], "caution": "Some of these results are doubtful; see the notes after them.", "structure": {"cell": {"a": 15.682, "b": 4.265, "c": 7.363, "beta": 117.87}, "sites": [["Mg", "2a", 0, 0, 0], ["Mg", "2a", 0.2528, 0, 0.5879], ["Cd", "2a", 0.5027, 0, 0.5003], ["Cd", "2a", 0.7496, 0, 0.081], ["Se", "2a", 0.0674, 0, 0.392], ["Se", "2a", 0.3123, 0, 0.3175], ["Se", "2a", 0.5588, 0, 0.899], ["Se", "2a", 0.814, 0, 0.8071]], "relaxed_in": "r²SCAN+rVV10", "starting_structure": "a calculated one from the Alexandria database"}, "values": {"electronic_permittivity": 5.0, "refractive_index": 2.24, "principal_refractive_indices": [2.225, 2.233, 2.252], "birefringence": 0.026, "reflectance_below_the_gap": 0.146, "electronic_polarisability_Å3_per_formula_unit": 14.9, "electronic_permittivity_tensor": [[5.03, 0, 0.06], [0, 4.99, 0], [0.06, 0, 4.99]], "born_charges_e": [{"site": "Mg1", "mean": 1.93, "tensor": [[2.04, 0, -0.07], [0, 1.88, 0], [-0.04, 0, 1.88]]}, {"site": "Mg2", "mean": 1.95, "tensor": [[2.04, 0, 0.03], [0, 1.83, 0], [-0.01, 0, 1.98]]}, {"site": "Cd1", "mean": 2.13, "tensor": [[2.1, 0, 0.13], [0, 2.14, 0], [0.1, 0, 2.16]]}, {"site": "Cd2", "mean": 2.12, "tensor": [[2.12, 0, 0.05], [0, 2.17, 0], [0.09, 0, 2.08]]}, {"site": "Se1", "mean": -2.03, "tensor": [[-2.02, 0, 0.01], [0, -2.13, 0], [-0.01, 0, -1.95]]}, {"site": "Se2", "mean": -2.09, "tensor": [[-2.06, 0, -0.08], [0, -2.09, 0], [-0.12, 0, -2.1]]}, {"site": "Se3", "mean": -2.04, "tensor": [[-2.14, 0, -0.09], [0, -1.89, 0], [-0.06, 0, -2.1]]}, {"site": "Se4", "mean": -1.98, "tensor": [[-2.08, 0, 0.01], [0, -1.91, 0], [0.06, 0, -1.95]]}]}, "ground_state": {"method": "r²SCAN+rVV10", "program": "dft", "energy_above_hull_meV_per_atom": 12, "magnetic_order": "none"}, "notes_on_the_results": {"notes": ["Those differ slightly, which adds to the error of any difference between the runs, and can by itself fail a check.", "The field's k-mesh was a little too coarse. So HSE06's response is corrected by two thirds of the change that r²SCAN shows from that mesh to a converged one, since HSE06's electronic permittivity changed by about that share in our tests. Uncorrected, the mean electronic permittivity is 4.90."]}, "run_times": {"this_property": ["HSE06 single point (8 atoms, 24 k-points): 14 s on 16 vCPUs (AMD EPYC).", "HSE06 DFPT permittivity and Born charges with their ground state (8 atoms, 24 k-points): 13 min on 16 vCPUs (AMD EPYC).", "r²SCAN DFPT permittivity and Born charges with their ground state (8 atoms, 24 k-points): 1.9 min on 4 vCPUs (AMD EPYC).", "r²SCAN DFPT permittivity and Born charges with their ground state (8 atoms, 64 k-points, 200-point k-mesh for the density and further k-points of its own for the field's response): 61 s on 16 vCPUs (AMD EPYC).", "Together these used 4.0 vCPU-hours."]}}